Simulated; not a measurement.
{"formula": "YbMo6S8", "space_group": "R-3", "property": "plasma frequency and Fermi velocity", "method": {"name": "r²SCAN", "program": "The DFT code and BoltzTraP2 26.3.1", "known_error": "In our tests on 28 metals, its plasma frequencies missed the measured ones by 13% in the median and were mostly too high, most of all in the magnets Fe and FeSn, at 1.7 and 2.6 times the measured."}, "notes": ["BoltzTraP2 interpolated the bands from 120 irreducible k-points. The sums over the Fermi surface are at 300 K, without spin–orbit coupling. The plasma frequency is Drude's, unscreened. All electrons are taken to have one mean free path λ, which isn't calculated. Correlations that make electrons heavier are left out.", "These are the figures of the magnetic order that is given, and can change much with that order.", "The remaining notes are on the crystal's structure and ground state.", "r²SCAN binds trivalent Yb too weakly, by about 0.6 eV for each Yb atom beyond its usual error, and divalent YbCl₂ by 0.4, in our tests against measurement. It also puts Yb's filled 4f levels too high, which narrows the gap of a compound of divalent Yb or closes it.", "r²SCAN can give a metal moments that are too large, or that the real one lacks, and can choose the wrong order."], "caution": "The crystal's structure or ground state is in some doubt; see the notes after the results.", "structure": {"cell": {"a": 9.172, "c": 11.337}, "sites": [["Yb", "3a", 0, 0, 0], ["Mo", "18f", 0.0173, 0.1746, 0.4022], ["S", "6c", 0, 0, 0.2387], ["S", "18f", 0.0014, 0.378, 0.251]], "relaxed_in": "r²SCAN", "starting_structure": "a measured one from the Crystallography Open Database"}, "values": {"plasma_frequency_eV": 1.39, "rms_fermi_velocity_1e5_m_per_s": 1.21, "resistivity_times_mean_free_path_1e-16_ohm_m2": 37.8, "lowest_plasma_frequency_eV": 1.26, "highest_plasma_frequency_eV": 1.61, "resistivity_times_mean_free_path_along_best_axis_1e-16_ohm_m2": 28.0, "resistivity_times_mean_free_path_along_worst_axis_1e-16_ohm_m2": 45.8, "spin_polarisation_of_current_percent": 14}, "ground_state": {"method": "r²SCAN", "program": "dft", "energy_above_hull_meV_per_atom": 0, "magnetic_order": "ferromagnetic", "kind_of_order_is_decided_in_this_method": false}, "notes_on_the_results": {"notes": ["The plasma frequency is 1.26 eV in the ab plane and 1.61 along c, with a root mean square of 1.39.", "The resistivity times λ is 45.8 × 10⁻¹⁶ Ω m² in the ab plane and 28.0 along c, with a harmonic mean of 37.8.", "The mean plasma frequency is 1.04 eV for the majority spin and 0.91 eV for the minority spin, which add in squares. In these sums the two spins have 0.21 and 0.71 states per eV and atom, with root-mean-square velocities of 1.91 and 0.91 × 10⁵ m/s. With one relaxation time, the current's spin polarisation is 14%, in favour of the majority spin.", "The remaining notes are on the crystal's structure and ground state.", "The magnetic order is undecided, since the lowest states are too close to rank with confidence.", "The ground state's Fermi level lies about 0.3 eV below a gap of about 1.2 eV, with 2 holes between them for every 15 atoms.", "With an open 4f shell on Yb, the crystal may really have a gap: in our tests r²SCAN left none in NaYbS₂, to which HSE06 gave 2.2 eV."]}, "run_times": {"this_property": ["r²SCAN single point with band energies, 3 runs (15 atoms, 432 k-points, spin-polarised): from 62 s (bands at 46 k-points) to 1.7 min (bands at 320 k-points) on 16 vCPUs (AMD EPYC), summing to 4.0 min.", "BoltzTraP2, band interpolation and Boltzmann transport, 2 runs (15 atoms, 10 bands): 5 s (46 irreducible k-points) and 5 s (120 irreducible k-points) on 4 vCPUs (Intel Xeon).", "Together these used 65 vCPU-minutes."]}}